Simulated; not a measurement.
{"formula": "Sr3Cu2Sn7", "space_group": "Cmmm", "property": "relaxed structure and formation energy", "method": {"name": "r²SCAN", "program": "dft", "known_error": "On alloys and other crystals with few anions or none in our tests, it missed measured formation enthalpies by 0.05 eV per atom and volumes by 1.5% on average. Its competing phases and elements may have used any of our builds. Put on one zero, their energies agreed within 0.13 meV per atom in nine of ten, but about one magnetic run in fifty ended in another state."}, "notes": ["A learned potential took the relaxation's first steps, and DFT finished it. No distortion of lower symmetry was looked for, except any that an order of spins or orbitals brings, so the crystal may be unstable against one.", "The values with spin–orbit coupling rest on a further run, with no atom moved. All the others leave it out.", "The hull is built from a list of measured and predicted phases of these elements, in the same method. Most of those were relaxed by a learned potential and then loosely by DFT, which in a few left the potential's cell as it was.", "In our tests the cohesive energies of 22 transition metals missed by 0.4 eV per atom on average, and a compound carries its elements' errors in proportion.", "The states at the Fermi level are averaged over about 0.1 eV.", "A label such as Sr1 counts that element's sites, in the structure's order.", "The formation energy is relative to fcc Sr (ferromagnetic in r²SCAN, unlike the real metal; the moments lower that metal by about 8 meV per Sr atom), fcc Cu and grey Sn.", "Our list of phases has no other structure of this formula, so none was compared.", "r²SCAN puts grey tin, the reference for Sn, about 0.1 eV per atom too far below white tin, the metal (against the real difference in Mehl et al., arXiv:2010.07168). So a metal's formation energy can be about 0.1 eV too high for each Sn atom, as our fit to measured intermetallics also finds, with a wide scatter. That changes its energy above the hull only where elemental Sn is a competing phase."], "values": {"formation_energy_eV_per_atom": -0.416, "energy_above_hull_meV_per_atom": 46, "cohesive_energy_eV_per_atom": 3.42, "band_gap_eV": 0.0, "states_at_fermi_level_per_eV_per_atom": 0.36, "unenhanced_sommerfeld_coefficient_mJ_per_K2_per_mol_of_atoms": 0.85, "density_g_per_cm3": 6.36, "volume_Å3_per_atom": 26.56, "magnetic_order": "none", "formation_energy_with_spin_orbit_eV_per_atom": -0.416, "band_gap_with_spin_orbit_eV": 0.0, "states_at_fermi_level_with_spin_orbit_per_eV_per_atom": 0.36, "dimensions_of_bonding": 3, "is_polar": false, "nearest_neighbours_Å": {"Cu–Sn": 2.58, "Sr–Sn": 3.34}, "neighbours": {"Sr1": "12 Sn (4 at 3.34, 4 at 3.43 and 4 at 3.44 Å)", "Sr2": "10 Sn at 3.51 to 3.64 Å and 4 Cu at 3.66 Å", "Cu": "5 Sn (1 at 2.58, 2 at 2.65 and 2 at 2.69 Å) and 5 Sr (4 at 3.66 and 1 at 3.74 Å)", "Sn1": "4 Sr at 3.34 Å and 8 Sn (4 at 3.41 and 4 at 3.46 Å) [cuboctahedron]", "Sn2": "1 Cu at 2.58 Å, 2 Sn at 2.88 Å and 6 Sr (4 at 3.51 and 2 at 3.64 Å)", "Sn3 and Sn4": "2 Cu at 2.65 to 2.69 Å (124° apart), 6 Sn at 3.34 to 3.46 Å and 4 Sr at 3.43 to 3.63 Å [distorted cuboctahedron]"}, "lowest_mixture_of_other_formulas": [{"formula": "SrCuSn2", "space_group": "Cmcm", "share_of_atoms": 0.667, "formation_energy_eV_per_atom": -0.466, "structure_is_from": "the Materials Project"}, {"formula": "SrSn2", "space_group": "P6_3mc", "share_of_atoms": 0.25, "formation_energy_eV_per_atom": -0.604, "structure_is_by_analogy": true}, {"formula": "Sn", "share_of_atoms": 0.083}], "energy_above_that_mixture_meV_per_atom": 46}, "structure": {"cell": {"a": 4.675, "b": 28.634, "c": 4.762}, "sites": [["Sr", "2a", 0, 0, 0], ["Sr", "4j", 0, 0.317, 0.5], ["Cu", "4i", 0, 0.1308, 0], ["Sn", "2c", 0.5, 0, 0.5], ["Sn", "4i", 0, 0.2207, 0], ["Sn", "4i", 0, 0.4125, 0], ["Sn", "4j", 0, 0.0868, 0.5]], "relaxed_in": "r²SCAN", "before_relaxation": {"source": "a calculated one from the Alexandria database", "space_group": "Cmmm", "cell": {"a": 4.712, "b": 28.907, "c": 4.809}, "sites": [["Sr", "2a", 0, 0, 0], ["Sr", "4j", 0, 0.3175, 0.5], ["Cu", "4i", 0, 0.1312, 0], ["Sn", "2c", 0.5, 0, 0.5], ["Sn", "4i", 0, 0.2209, 0], ["Sn", "4i", 0, 0.4128, 0], ["Sn", "4j", 0, 0.0868, 0.5]]}}, "notes_on_the_results": {"notes": ["The relaxed crystal is itself among the listed phases, one from Alexandria.", "No moments survive from a start with parallel spins."]}, "run_times": {"relaxation_and_ground_state": ["The learned potential PET-MAD, first guess at the structure, which DFT may not use (12 atoms): 10 s on 4 vCPUs (AMD EPYC).", "r²SCAN single point, 3 runs (12 atoms): from 16 s (30 k-points, spin-polarised) to 28 s (120 k-points, spin-polarised, light settings) on 4 vCPUs (AMD EPYC), summing to 62 s.", "r²SCAN single point (12 atoms, 432 k-points): 16 s on 16 vCPUs (AMD EPYC).", "r²SCAN relaxation, 2 runs (12 atoms): 16 s (120 k-points, 5 steps) and 22 s (432 k-points, 4 steps) on 16 vCPUs (AMD EPYC).", "r²SCAN single point with band energies (12 atoms, 160 k-points, bands at 150 k-points): 15 s on 16 vCPUs (AMD EPYC).", "r²SCAN single point with density of states (12 atoms, 72 k-points, 576-point k-mesh for the density of states): 18 s on 16 vCPUs (AMD EPYC).", "r²SCAN+SOC single point with density of states (12 atoms, 72 k-points, 576-point k-mesh for the density of states): 53 s on 16 vCPUs (AMD EPYC).", "Together these used 42 vCPU-minutes."]}}